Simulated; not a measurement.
{"formula": "CaYCu2Si4", "space_group": "Amm2", "property": "Bader charges", "method": {"name": "r²SCAN, with Bader's analysis of the density", "program": "our DFT code", "known_error": "In our tests on over 100 crystals, our DFT code's and VASP's mean charges of an element differed by 0.01 e in the median, and by about 0.3 e at most, in perchlorates, where our DFT code's match a calculation with all the electrons."}, "notes": ["Sites are numbered by element in the order of the structure's list, and are given only where an element's atoms differ by 0.05 e or more.", "A Bader charge is not an oxidation state: in a salt it's usually smaller, and in an alloy it also counts how the atoms share the space.", "Our own script averages the atoms' charges, and gives any maximum of the density on a bond between two like atoms of a non-metal or metalloid to those atoms.", "Electrons between the atoms, as in an electride, count as an atom's unless the density has a maximum there."], "values": {"mean_charges_e": {"Ca": 1.37, "Y": 1.68, "Cu": -0.57, "Si": -0.48}, "charges_of_unlike_sites_e": {"Cu1": -0.65, "Cu2": -0.5, "Si1": -0.17, "Si2": -0.82, "Si3": -0.77, "Si4": -0.15}, "mean_basin_volumes_Å3": {"Ca": 13.0, "Y": 15.3, "Cu": 15.2, "Si": 19.5}}, "structure": {"cell": {"a": 3.924, "b": 4.059, "c": 17.189}, "sites": [["Ca", "2a", 0, 0, 0], ["Y", "2b", 0.5, 0, 0.2058], ["Cu", "2a", 0, 0, 0.7761], ["Cu", "2b", 0.5, 0, 0.4312], ["Si", "2a", 0, 0, 0.3518], ["Si", "2a", 0, 0, 0.6427], ["Si", "2b", 0.5, 0, 0.5673], ["Si", "2b", 0.5, 0, 0.8538]], "relaxed_in": "r²SCAN", "starting_structure": "a calculated one from the Open Quantum Materials Database"}, "ground_state": {"method": "r²SCAN", "program": "our DFT code", "energy_above_hull_meV_per_atom": 54, "magnetic_order": "none"}, "run_times": {"this_property": ["Our DFT code, r²SCAN single point with Bader charges (8 atoms, 630 k-points): 46 s on 4 vCPUs (AMD EPYC)."]}}